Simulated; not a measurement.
{"formula": "Mg2Zr2Pd3", "space_group": "R3m", "property": "Bader charges", "method": {"name": "r²SCAN, with Bader's analysis of the density", "program": "our DFT code", "known_error": "In our tests on over 100 crystals, our DFT code's and VASP's mean charges of an element differed by 0.01 e in the median, and by about 0.3 e at most, in perchlorates, where our DFT code's match a calculation with all the electrons."}, "notes": ["Sites are numbered by element in the order of the structure's list, and are given only where an element's atoms differ by 0.05 e or more.", "A Bader charge is not an oxidation state: in a salt it's usually smaller, and in an alloy it also counts how the atoms share the space.", "Our own script averages the atoms' charges, and gives any maximum of the density on a bond between two like atoms of a non-metal or metalloid to those atoms.", "Electrons between the atoms, as in an electride, count as an atom's unless the density has a maximum there."], "values": {"mean_charges_e": {"Mg": 1.51, "Zr": 1.56, "Pd": -2.05}, "charges_of_unlike_sites_e": {"Mg1": 1.55, "Mg2": 1.47, "Zr1": 1.6, "Zr2": 1.53, "Pd1": -2.28, "Pd2": -1.63, "Pd3": -2.24}, "mean_basin_volumes_Å3": {"Mg": 6.5, "Zr": 16.1, "Pd": 29.2}}, "structure": {"cell": {"a": 4.556, "c": 22.16}, "sites": [["Mg", "3a", 0, 0, 0], ["Mg", "3a", 0, 0, 0.4959], ["Zr", "3a", 0, 0, 0.2445], ["Zr", "3a", 0, 0, 0.75], ["Pd", "3a", 0, 0, 0.3706], ["Pd", "3a", 0, 0, 0.6237], ["Pd", "3a", 0, 0, 0.874]], "relaxed_in": "r²SCAN", "starting_structure": "a calculated one from the Open Quantum Materials Database"}, "ground_state": {"method": "r²SCAN", "program": "our DFT code", "energy_above_hull_meV_per_atom": 78, "magnetic_order": "none"}, "run_times": {"this_property": ["Our DFT code, r²SCAN single point with Bader charges (7 atoms, 864 k-points): 33 s on 4 vCPUs (AMD EPYC)."]}}